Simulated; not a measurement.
{"formula": "AgCuIn2S4", "space_group": "I-4", "property": "Seebeck coefficient against doping and temperature", "of": {"carriers": "electrons"}, "method": {"name": "Boltzmann equation at a constant relaxation time, on HSE06's bands with spin–orbit coupling, as our own script fitted them to its levels and r²SCAN's", "program": "The DFT code and BoltzTraP2 26.3.1", "known_error": "In our tests on 16 doped crystals with gaps under 1 eV in r²SCAN, it missed 66 measured coefficients by 20 μV/K in the median, and nine in ten by under 70."}, "notes": ["BoltzTraP2 interpolated the bands from 205 k-points that symmetry leaves distinct, and misses further points near the edges by about 1 meV.", "Each mass is that of one parabolic band with as many electrons and the same conductivity or Seebeck coefficient.", "The values without an axis are for grains of all orientations side by side.", "While one sign of carrier conducts, the coefficient depends on how the relaxation time changes with energy, and not on its length. The second set of values has scattering in proportion to the density of states, which in doped crystals missed measurements by more, nearly always falling short, and sometimes had the wrong sign.", "The highest power factor is sought among the dopings of 10¹⁷ to 10²¹ per cm³ that give the coefficient the carriers' own sign, and leave the Fermi level within 0.5 eV of the gap.", "Doping only moves the Fermi level in the static crystal's bands, which is crude at 10²¹ per cm³. Phonon drag and polarons are left out, and whether the crystal can be so doped or so heated isn't calculated.", "The remaining notes are on the crystal's structure and ground state.", "r²SCAN puts Cu's and Ag's filled d levels too high, so such a compound's gap is typically 0.6 to 1.1 eV too narrow, and can close."], "caution": "Some of these results are doubtful; see the notes after them.", "values": {"net_doping_per_cm3": [1e+18, 1e+19, 1e+20, 1e+21], "seebeck_coefficient_microvolt_per_K": {"300 K": [-256, -96, -27, null], "600 K": [-348, -166, -54, null], "900 K": [-405, -216, -79, null]}, "seebeck_coefficient_with_scattering_by_density_of_states_microvolt_per_K": {"300 K": [-203, -59, -7, null], "600 K": [-290, -114, -15, null], "900 K": [-342, -156, -27, null]}, "seebeck_coefficient_by_axis_microvolt_per_K": {"a": {"300 K": [-255, -96, -27, null], "600 K": [-347, -166, -53, null], "900 K": [-405, -216, -79, null]}, "c": {"300 K": [-257, -97, -27, null], "600 K": [-348, -166, -54, null], "900 K": [-405, -217, -80, null]}}, "conductivity_over_relaxation_time_1e18_per_ohm_m_s": {"300 K": [0.17, 1.6, 11, null], "600 K": [0.16, 1.5, 11, null], "900 K": [0.14, 1.4, 11, null]}, "conductivity_over_relaxation_time_by_axis_1e18_per_ohm_m_s": {"a": {"300 K": [0.17, 1.6, 11, null], "600 K": [0.16, 1.5, 11, null], "900 K": [0.14, 1.4, 11, null]}, "c": {"300 K": [0.17, 1.6, 11, null], "600 K": [0.15, 1.5, 11, null], "900 K": [0.14, 1.4, 10, null]}}, "undoped_seebeck_coefficient_microvolt_per_K": {"900 K": -484}, "undoped_seebeck_coefficient_with_scattering_by_density_of_states_microvolt_per_K": {"900 K": -682}, "undoped_seebeck_coefficient_by_axis_microvolt_per_K": {"a": {"900 K": -487}, "c": {"900 K": -476}}, "undoped_conductivity_over_relaxation_time_1e18_per_ohm_m_s": {"900 K": 0.003}, "undoped_conductivity_over_relaxation_time_by_axis_1e18_per_ohm_m_s": {"a": {"900 K": 0.003}, "c": {"900 K": 0.003}}, "undoped_carriers_of_each_sign_per_cm3": {"900 K": 1.8e+16}, "fermi_level_above_the_conduction_band_bottom_eV": {"300 K": [0.0, 0.1, 0.4, null], "600 K": [-0.08, 0.07, 0.39, null], "900 K": [-0.17, 0.03, 0.37, null]}, "conductivity_mass_in_electron_masses": {"300 K": [0.16, 0.18, 0.25, null], "600 K": [0.18, 0.19, 0.26, null], "900 K": [0.2, 0.2, 0.27, null]}, "seebeck_mass_in_electron_masses": {"300 K": [0.15, 0.16, 0.19, null], "600 K": [0.16, 0.16, 0.19, null], "900 K": [0.17, 0.17, 0.2, null]}, "highest_power_factor_over_relaxation_time_1e10_W_per_m_K2_s": {"300 K": 1.5, "600 K": 4.2, "900 K": 7.5}, "doping_at_that_power_factor_per_cm3": {"300 K": 5e+18, "600 K": 2e+19, "900 K": 3e+19}, "seebeck_coefficient_at_that_power_factor_microvolt_per_K": {"300 K": -132, "600 K": -138, "900 K": -134}, "gap_of_these_bands_eV": 1.26}, "structure": {"cell": {"a": 5.671, "c": 11.362}, "sites": [["Ag", "2a", 0, 0, 0], ["Cu", "2c", 0, 0.5, 0.25], ["In", "2b", 0, 0, 0.5], ["In", "2d", 0, 0.5, 0.75], ["S", "8g", 0.2318, 0.2588, 0.3668]], "relaxed_in": "r²SCAN", "starting_structure": "a calculated one from the Materials Project"}, "ground_state": {"method": "r²SCAN", "program": "dft", "energy_above_hull_meV_per_atom": 6, "magnetic_order": "none"}, "notes_on_the_results": {"notes": ["The bands are r²SCAN's, corrected by a fit to HSE06's own levels at 53 k-points. Near the edges the fit misses a point that is left out of it by about 5 meV, on average.", "The bands have a gap of 1.26 eV, against a gap of 0.43 eV in r²SCAN with spin–orbit coupling.", "Within 0.3 eV of their bottom, the conduction bands have minima at Γ (one valley).", "The undoped values hang on the gap, and the coefficient above all on the assumption that electrons and holes have the same relaxation time. At 900 K they hold only for a perfect crystal, since a real one's defects can outnumber so few carriers. At 300 and 600 K the gap is too wide for the sums to give them.", "A null Seebeck coefficient at one doping is where the Fermi level would lie over 0.5 eV beyond the gap, which wasn't calculated."]}, "run_times": {"this_property": ["r²SCAN+SOC single point with band energies, 7 runs (8 atoms, 5×5×5 k-mesh): from 12 s (bands at 15 k-points) to 34 s (bands at 69 k-points) on 16 vCPUs (AMD EPYC), summing to 2.2 min.", "Gaussian-process model of a hybrid's correction to the bands, 3 runs: 1 to 2 s each on 4 vCPUs (Intel Xeon), summing to 5 s.", "HSE06+SOC single point with band energies, 2 runs (8 atoms, 16 k-points, light settings): 2.5 min (bands at 28 k-points) and 2.6 min (bands at 20 k-points) on 16 vCPUs (AMD EPYC).", "BoltzTraP2, band interpolation and Boltzmann transport (8 atoms, 12 bands, 205 irreducible k-points): 13 s on 4 vCPUs (Intel Xeon).", "BoltzTraP2, band interpolation and search for valleys (8 atoms, 12 bands, 205 irreducible k-points): 11 s on 4 vCPUs (Intel Xeon).", "Together these used 2.0 vCPU-hours."]}}